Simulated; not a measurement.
{"formula": "V3Ir", "space_group": "Pm-3n", "property": "relaxed structure and ground state", "method": {"name": "PBEsol", "program": "VASP 6.6.1", "in_general": "The crystal is relaxed with density functional theory in VASP, a plane-wave PAW code, using PBEsol, a GGA functional, with spin. DFT starts from a learned potential's guess (PET-MAD or PET-OMat) where that lies near the starting structure, and from the starting structure too where the guess goes far. A few collinear magnetic orders are tried wherever a moment survives, and the relaxation keeps the starting symmetry unless such an order lowers it. All this is at 0 K, for perfectly ordered crystals, without zero-point energy, spin–orbit coupling, a Hubbard U or long-range dispersion forces. VASP gives the energies, forces and stresses, and our own optimiser moves the atoms and the cell, with the stress corrected for the finite cutoff."}, "values": {"volume_Å3_per_atom": 13.22, "density_g_per_cm3": 10.84, "formation_energy_eV_per_atom": -0.503, "band_gap_eV": 0.0, "magnetic_order": "none"}, "structure": {"cell": {"a": 4.729}, "sites": [["V", "6c", 0.25, 0, 0.5], ["Ir", "2a", 0, 0, 0]], "relaxed_in": "PBEsol", "starting_structure": "a measured one from the Crystallography Open Database", "before_relaxation": {"space_group": "Pm-3n", "cell": {"a": 4.786}, "sites": [["V", "6c", 0.25, 0, 0.5], ["Ir", "2a", 0, 0, 0]]}}, "measured": ["Measured at an unlisted temperature: a = 4.786 Å (Giessen et al., Journal of the Less-Common Metals 13, 62, 1967; COD 1523683). The relaxed volume is 3.5% smaller."], "notes_on_the_results": {"notes": ["Relaxed V₃Ir: space group Pm-3n, 8 atoms in the primitive cell, 13.22 Å³ per atom, 10.84 g/cm³", "Neighbours: V has 10 V (2 at 2.36 and 8 at 2.90 Å) and 4 Ir at 2.64 Å. Ir has 12 V at 2.64 Å [icosahedron].", "Formation energy: −0.503 eV per atom, from bcc V (space group Im-3m) and fcc Ir (space group Fm-3m).", "Magnetism: no moments. No lower state came from starting with parallel or opposed spins.", "Band gap (PBEsol): none, so it is a metal. The density of states at the Fermi level, averaged over about 0.1 eV, is 0.60 per eV per atom."]}, "run_times": {"this_calculation": ["VASP, PBEsol single point, 6 runs (8 atoms): from 24 s (256 k-points, light settings) to 72 s (256 k-points, spin-polarised, light settings) on 16 vCPUs (AMD EPYC), summing to 5.1 min.", "VASP, PBEsol single point, 3 runs (16 atoms, 128 k-points, spin-polarised, light settings): 3.3 to 4.6 min each on 32 vCPUs (AMD EPYC), summing to 11 min.", "The learned potential PET-OMat, finite-difference Hessian to precondition DFT's relaxation (8 atoms): 12 s on 4 vCPUs (AMD EPYC).", "VASP, PBEsol relaxation (8 atoms, 256 k-points, 2 steps): 72 s on 16 vCPUs (AMD EPYC).", "VASP, PBEsol single point with band energies (8 atoms, 500 k-points, bands at 72 k-points): 96 s on 16 vCPUs (AMD EPYC).", "Together these used 8.1 vCPU-hours."]}}